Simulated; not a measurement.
{"series": "Binding of L, with a charge of −2, to give Cd(II) with 2 × L, at a net charge of −2", "what_changes": "the ligand L", "about": "These values are gathered from the members' own records, and the series may have further members that aren't given here. A pair of members is compared in the methods that have both. The methods disagree on it if two put it in opposite orders, each by more than any stated margin, and it's otherwise too close to tell if one is within that margin. Signs are counted likewise. A percentage is null where the mean size is within the margin. Agreement between methods doesn't show that they're right.", "quantities": [{"quantity": "log₁₀ K of binding, with 12 outer waters", "methods_and_checks": ["Single points in def2-TZVPD and SMD water, with any CCSD(T) in a local approximation (DLPNO) and near its basis limit, on B3LYP-D4's structures and vibrations of the lowest forms that a learned potential proposed, at 25 °C. Any CCSD(T) has ωB97M-V's outer waters. All methods share their arrangements, which scatter by about 6 kJ/mol a solute, so small differences between members may be chance. Against 553 binding constants that were measured, or follow from measured constants, ωB97M-V's values with 12 outer waters were 2.5 powers of ten off on average (50% of their mean size), with a mean error of +1.8. The other methods' average misses were: PBE0-D3(BJ) 3.3, r²SCAN-D4 2.9, CCSD(T) 2.5 (on 131). Between like-charged cases that differ only in the ion or the ligand, the 2741 changes were off by 67% of their measured mean size, and 92% of the 1754 of a power of ten or more had the right sign. Within one oxidation state, the 2708 changes were off by 67% of their measured mean size, and 92% of the 1736 of a power of ten or more had the right sign. The check of ωB97M-V, whose marks were 2 powers of ten, 50% and 85%, was missed."], "members": [{"member": "catecholate, as C₆H₄O₂²⁻", "note": "[Cd(C₆H₄O₂)(H₂O)₃] + C₆H₄O₂²⁻ ⇌ [Cd(C₆H₄O₂)₂(H₂O)₂]²⁻ + H₂O.", "ωB97M-V": 6.9, "PBE0-D3(BJ)": 5.6, "r²SCAN-D4": 5.4}, {"member": "malonate, as C₃H₂O₄²⁻", "note": "[Cd(C₃H₂O₄)(H₂O)₆] + C₃H₂O₄²⁻ ⇌ [Cd(C₃H₂O₄)₂(H₂O)₃]²⁻ + 3 H₂O. Its record lists a doubt.", "ωB97M-V": 1.4, "PBE0-D3(BJ)": 2.8, "r²SCAN-D4": 0.4}, {"member": "oxalate, as C₂O₄²⁻", "note": "[Cd(C₂O₄)(H₂O)₄] + C₂O₄²⁻ ⇌ [Cd(C₂O₄)₂(H₂O)₂]²⁻ + 2 H₂O.", "ωB97M-V": 2.0, "PBE0-D3(BJ)": 1.4, "r²SCAN-D4": 0.7, "CCSD(T)": 2.8}, {"member": "sulfate, as SO₄²⁻", "note": "[Cd(SO₄)(H₂O)₅] + SO₄²⁻ ⇌ [Cd(SO₄)₂(H₂O)₄]²⁻ + H₂O.", "ωB97M-V": -1.6, "PBE0-D3(BJ)": -0.3, "r²SCAN-D4": -1.4}], "agreement": {"margin": 0.5, "all methods": {"on_each_member's_sign": {"agree": 2, "disagree": 0, "too_close_to_tell": 2}, "on_each_pair's_order": {"agree": 5, "disagree": 1}}, "PBE0-D3(BJ) against ωB97M-V": {"on_each_member's_sign": {"agree": 3, "disagree": 0, "too_close_to_tell": 1}, "on_each_pair's_order": {"agree": 5, "disagree": 1}, "mean_difference": 0.2, "mean_absolute_difference_as_percent_of_the_mean_size": 38.7, "mean_absolute_difference_in_changes_between_members_as_percent_of_their_mean_size": 38.3}, "r²SCAN-D4 against ωB97M-V": {"on_each_member's_sign": {"agree": 3, "disagree": 0, "too_close_to_tell": 1}, "on_each_pair's_order": {"agree": 5, "disagree": 0, "too_close_to_tell": 1}, "mean_difference": -0.9, "mean_absolute_difference_as_percent_of_the_mean_size": 33.6, "mean_absolute_difference_in_changes_between_members_as_percent_of_their_mean_size": 20.7}}}, {"quantity": "log₁₀ K of binding, with no outer waters", "methods_and_checks": ["Single points in def2-TZVPD and SMD water, with any CCSD(T) in a local approximation (DLPNO) and near its basis limit, on B3LYP-D4's structures and vibrations of the lowest forms that a learned potential proposed, at 25 °C. Each species' form was chosen by ωB97M-V, allowing for outer waters, and so needn't be its lowest without them, or in another method. Against 553 binding constants that were measured, or follow from measured constants, ωB97M-V's values with no outer waters were 9.3 powers of ten off on average (185% of their mean size), with a mean error of +9.3. The other methods' average misses were: PBE0-D3(BJ) 10.0, r²SCAN-D4 10.1, LC-ωPBE-D3(BJ) 10.4, CCSD(T) 9.1 (on 188). Between like-charged cases that differ only in the ion or the ligand, the 2741 changes were off by 121% of their measured mean size, and 93% of the 1754 of a power of ten or more had the right sign. Within one oxidation state, the 2708 changes were off by 120% of their measured mean size, and 93% of the 1736 of a power of ten or more had the right sign. The check of ωB97M-V, whose marks were 2 powers of ten, 50% and 85%, was missed."], "members": [{"member": "catecholate, as C₆H₄O₂²⁻", "note": "[Cd(C₆H₄O₂)(H₂O)₃] + C₆H₄O₂²⁻ ⇌ [Cd(C₆H₄O₂)₂(H₂O)₂]²⁻ + H₂O.", "ωB97M-V": 13.4, "PBE0-D3(BJ)": 14.2, "r²SCAN-D4": 15.1, "LC-ωPBE-D3(BJ)": 13.7}, {"member": "malonate, as C₃H₂O₄²⁻", "note": "[Cd(C₃H₂O₄)(H₂O)₆] + C₃H₂O₄²⁻ ⇌ [Cd(C₃H₂O₄)₂(H₂O)₃]²⁻ + 3 H₂O. Its record lists a doubt.", "ωB97M-V": 9.9, "PBE0-D3(BJ)": 10.7, "r²SCAN-D4": 9.7, "LC-ωPBE-D3(BJ)": 11.6}, {"member": "oxalate, as C₂O₄²⁻", "note": "[Cd(C₂O₄)(H₂O)₄] + C₂O₄²⁻ ⇌ [Cd(C₂O₄)₂(H₂O)₂]²⁻ + 2 H₂O.", "ωB97M-V": 9.4, "PBE0-D3(BJ)": 8.9, "r²SCAN-D4": 9.3, "LC-ωPBE-D3(BJ)": 9.6, "CCSD(T)": 10.2}, {"member": "sulfate, as SO₄²⁻", "note": "[Cd(SO₄)(H₂O)₅] + SO₄²⁻ ⇌ [Cd(SO₄)₂(H₂O)₄]²⁻ + H₂O.", "ωB97M-V": 6.5, "PBE0-D3(BJ)": 7.3, "r²SCAN-D4": 7.9, "LC-ωPBE-D3(BJ)": 6.5}], "agreement": {"margin": 0.5, "all methods": {"on_each_member's_sign": {"agree": 4, "disagree": 0}, "on_each_pair's_order": {"agree": 5, "disagree": 0, "too_close_to_tell": 1}}, "PBE0-D3(BJ) against ωB97M-V": {"on_each_member's_sign": {"agree": 4, "disagree": 0}, "on_each_pair's_order": {"agree": 5, "disagree": 0, "too_close_to_tell": 1}, "mean_difference": 0.475, "mean_absolute_difference_as_percent_of_the_mean_size": 7.4, "mean_absolute_difference_in_changes_between_members_as_percent_of_their_mean_size": 18.4}, "r²SCAN-D4 against ωB97M-V": {"on_each_member's_sign": {"agree": 4, "disagree": 0}, "on_each_pair's_order": {"agree": 5, "disagree": 0, "too_close_to_tell": 1}, "mean_difference": 0.7, "mean_absolute_difference_as_percent_of_the_mean_size": 8.7, "mean_absolute_difference_in_changes_between_members_as_percent_of_their_mean_size": 34.0}, "LC-ωPBE-D3(BJ) against ωB97M-V": {"on_each_member's_sign": {"agree": 4, "disagree": 0}, "on_each_pair's_order": {"agree": 5, "disagree": 0, "too_close_to_tell": 1}, "mean_difference": 0.55, "mean_absolute_difference_as_percent_of_the_mean_size": 5.6, "mean_absolute_difference_in_changes_between_members_as_percent_of_their_mean_size": 24.5}}}, {"quantity": "the product's shortest bond from the centre to that ligand, in Å", "methods_and_checks": ["B3LYP-D4 in C-PCM water, with no outer waters. Each species' form was chosen by ωB97M-V, allowing for outer waters, and so needn't be its lowest without them, or in another method."], "members": [{"member": "catecholate, as C₆H₄O₂²⁻", "note": "In [Cd(C₆H₄O₂)₂(H₂O)₂]²⁻.", "B3LYP-D4": 2.182}, {"member": "malonate, as C₃H₂O₄²⁻", "note": "In [Cd(C₃H₂O₄)₂(H₂O)₃]²⁻.", "B3LYP-D4": 2.265}, {"member": "oxalate, as C₂O₄²⁻", "note": "In [Cd(C₂O₄)₂(H₂O)₂]²⁻.", "B3LYP-D4": 2.277}, {"member": "sulfate, as SO₄²⁻", "note": "In [Cd(SO₄)₂(H₂O)₄]²⁻.", "B3LYP-D4": 2.291}]}]}